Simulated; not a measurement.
{"formula": "In2O3", "crystal": "In2O3", "space_group": "Ia-3", "property": "how much a point defect lowers the lattice thermal conductivity", "of": {"defect": "Mg on In's site", "site": "24d (0.2838, 0, 0.25)", "charge": -1, "unpaired_electrons": 0, "guest's_distance_from_that_site_in_r²SCAN_Å": 0.01, "masses_amu": {"Mg": 24.3, "In": 114.8}, "1e20_per_cm3_as_percent_of_the_atoms": 0.13}, "series": ["Defects on In's site in In2O3, at a charge of −1, as scatterers of heat", "Mg on In's site in In2O3, at each charge, as a scatterer of heat", "Mg on In's site in different crystals, at a charge of −1, as a scatterer of heat"], "method": {"programs": "VASP 6.6.1 for the forces, phono3py 4.13 for three-phonon scattering and the Boltzmann equation, FourPhonon 1.3 for four-phonon scattering, and our own scripts for the sum over the three lowest branches, isotope scattering (by Tamura's formula), relaxations, force constants and T-matrix", "steps": ["The defect's spin and starting structure were taken from a separate search of ours in VASP, among several structures. By that search's energies in r²SCAN, set against HSE06's band edges, this is its stable charge for Fermi levels from 1.14 to 2.61 eV above the valence-band top, in a gap of 2.61 eV.", "It was relaxed in r²SCAN in supercells of 80 and 160 sites, and from r²SCAN's structure in HSE06 and in PBEsol in 80, each at that method's own lattice constants, in a uniform background charge. Its distances and stretching constants are given for the large supercell in r²SCAN, and for the small one in the other two.", "In each of those, force constants were calculated for the guest and its first neighbours, and for any far-moved or spin-bearing atoms and their neighbours, by moves of ±0.02 Å, with symmetry used for equivalent atoms. In r²SCAN's small supercell that was done for the nearest 13 atoms, out to about the second neighbours, and every method takes the outer ones' part from there. HSE06 and PBEsol take the change from the small supercell to the large one from r²SCAN. Further out, to about 9 Å, the change in the force constants comes from the defect's strain and the pure crystal's third-order constants.", "Each phonon's rate of scattering is the T-matrix's, which holds to all orders for one defect in an endless crystal (after Mingo and others, 2010). It's averaged over the defect's orientations, multiplied by the concentration, and added to the phonon's other rates. A rate that is given for a frequency is a weighted mean over the phonons within about 12% of it, each scaled to it as the fourth power (or within about 20% and as the square, for the pure crystal's). So near a sharp resonance it can be far from the rate at that very frequency. Mass and bonds interfere, so their separate parts don't add up to the whole. A resonance here is a frequency at which one scattering channel's phase shift rises through an odd multiple of π/2, where that channel scatters as strongly as it can. It may be sharp or very broad, and is counted only if the shift goes on by at least 0.1π before it falls back. The shifts are found with the crystal's spectrum smoothed over about 0.2% of its highest frequency, so a resonance that needs a sharper feature of that spectrum, such as a flat band's edge, isn't counted. In 200 tests on coarser grids of frequencies and wavevectors, 96% gave the same result within 3%. In the others the lowest resonance moved by up to 60%, or was found on only one grid.", "The pure crystal was relaxed in each method, at 0 K and with no thermal expansion. HSE06's was relaxed in r²SCAN with the hybrid's change in the forces and stress added, as found in a supercell of 80 atoms.", "Its harmonic force constants come from moving each atom by ±0.02 Å, in r²SCAN in a supercell of 160 atoms. HSE06's and PBEsol's are those, plus the method's own difference from r²SCAN in 80 atoms. Each supercell has one k-point, away from Γ, and a cutoff of 420 eV. The dipoles' long-range part has VASP's Born charges in PBEsol, and the electronic permittivity in r²SCAN from our DFT code. It's multiplied by 1.06 in HSE06 and 0.88 in PBEsol, as fitted to their distant force constants.", "Its third- and fourth-order constants were fitted to the forces in small, randomly shaken supercells, in r²SCAN and in PBEsol. HSE06 has no fit of its own. It takes r²SCAN's, with the third order multiplied by 1.03, the ratio of the two methods' cubic forces in one shaken supercell.", "The conductivity is the lattice's alone, with three-phonon, four-phonon and natural isotope scattering, and is a mean over directions unless one is named. Relaxation times were summed over a mesh of 343 wavevectors, except in the three lowest branches, which our own script summed over 6,000 distinct ones that crowd towards Γ. There the three- and four-phonon rates are interpolated, with the three-phonon ones near Γ calculated on meshes two and four times as fine. For longer waves than were calculated, both are taken to fall as the square of the frequency. What the full solution of the Boltzmann equation adds to the relaxation times' result was taken from a mesh of 125 wavevectors, and the tunnelling between branches was added."], "known_error": "This method missed our pass mark against measurements at 300 K. For 11 impurities that give few free carriers, r²SCAN's added thermal resistivity is typically off by a factor of 1.6, either way, where the mark was 1.5. The worst three are off by 2.5 to 3, and the conductivity itself typically by 22%. Of 21 pairs of their samples that differ clearly, 15 are in the right order. A twelfth impurity gave no result. No oxide is in that check. It's much worse for dopants that give free carriers. For five in Si, 3C-SiC and GaN, the measured added resistivity is typically four times r²SCAN's, and can be far more, probably because the carriers' own scattering is left out. So these values aren't those of a crystal with that many free carriers. The change in the force constants is cut off beyond the nearest atoms, in every method alike. Against r²SCAN's own forces for a frozen sound wave, on ten dopants, that put the bonds' part of the scattering off by about 10% in the middle of the acoustic band, and by a typical factor of 1.5 (2.7 at worst) at the lowest frequencies tested, either way. Against published calculations of 12 defects, r²SCAN's added resistivity is within 40% for nine. For three shallow dopants it's about two to four times smaller than theirs, which we haven't explained."}, "results": {"r²SCAN": {"mean_conductivity_at_300_K_without_free_carriers_W_per_m_K": {"pure": 12.9, "1e17 per cm³": 12.9, "1e18 per cm³": 12.9, "1e19 per cm³": 12.8, "1e20 per cm³": 12.2, "1e21 per cm³": 9.3}, "defects_per_cm3_that_lower_it_by": {"a tenth": 2.2e+20, "half": "over 1e21"}, "with_1e20_defects_per_cm3": {"fall_at_300_K_percent": 5.3, "added_thermal_resistivity_at_300_K_m_K_per_kW": 4.3, "conductivity_at_300_K_with_part_of_the_scattering_W_per_m_K": {"the change of mass alone": 12.3, "the change of the bonds alone": 12.4}, "other_conductivities_W_per_m_K": {"at 200 K": {"pure": 22.4, "with_defects": 20.4}, "at 400 K": {"pure": 9.29, "with_defects": 8.95}, "at 600 K": {"pure": 6.12, "with_defects": 5.99}, "with boundaries that limit free paths to 20 nm, at 300 K": {"pure": 3.85, "with_defects": 3.64}, "with boundaries that limit free paths to 100 nm, at 300 K": {"pure": 6.41, "with_defects": 6.02}, "with boundaries that limit free paths to 1000 nm, at 300 K": {"pure": 10.1, "with_defects": 9.55}}, "below_which_half_of_the_heat_is_carried_by_relaxation_times_at_300_K": {"frequency_THz": {"pure": 1.6}, "free_path_nm": {"pure": 140}}, "mean_scattering_rates_of_phonons_at_300_K_per_ns": {"0.5 THz": {"by_the_defects": 0.013, "by_their_mass_alone": 0.0095, "by_their_bonds_alone": 0.0034, "in_the_pure_crystal": 4.0}, "1 THz": {"by_the_defects": 0.19, "by_their_mass_alone": 0.14, "by_their_bonds_alone": 0.059, "in_the_pure_crystal": 14}, "1.5 THz": {"by_the_defects": 0.87, "by_their_mass_alone": 0.67, "by_their_bonds_alone": 0.35, "in_the_pure_crystal": 30}, "2 THz": {"by_the_defects": 2.7, "by_their_mass_alone": 2.0, "by_their_bonds_alone": 1.3, "in_the_pure_crystal": 52}, "3 THz": {"by_the_defects": 14, "by_their_mass_alone": 9.3, "by_their_bonds_alone": 11, "in_the_pure_crystal": 110}, "4 THz": {"by_the_defects": 44, "by_their_mass_alone": 32, "by_their_bonds_alone": 39, "in_the_pure_crystal": 190}}}, "lowest_resonance": {"frequency_THz": 4.8}, "the_guest's_neighbours": [{"to": "2 O", "distance_Å": 2.09, "stretching_constant_eV_per_Å2": 2.0}, {"to": "2 O", "distance_Å": 2.19, "stretching_constant_eV_per_Å2": 0.2}, {"to": "2 O", "distance_Å": 2.21, "stretching_constant_eV_per_Å2": 0.0}], "In's_neighbours_in_the_pure_crystal": [{"to": "2 O", "distance_Å": 2.14, "stretching_constant_eV_per_Å2": 6.1}, {"to": "2 O", "distance_Å": 2.21, "stretching_constant_eV_per_Å2": 3.6}, {"to": "2 O", "distance_Å": 2.23, "stretching_constant_eV_per_Å2": 3.3}], "principal_stiffnesses_against_moving_that_atom_alone_eV_per_Å2": {"Mg": [6.4, 8.2, 8.7], "In in the pure crystal": [12.9, 16.6, 19.3]}}, "HSE06": {"mean_conductivity_at_300_K_without_free_carriers_W_per_m_K": {"pure": 12.3, "1e17 per cm³": 12.3, "1e18 per cm³": 12.3, "1e19 per cm³": 12.2, "1e20 per cm³": 11.7, "1e21 per cm³": 9.11}, "defects_per_cm3_that_lower_it_by": {"a tenth": 2.5e+20, "half": "over 1e21"}, "with_1e20_defects_per_cm3": {"fall_at_300_K_percent": 4.7, "added_thermal_resistivity_at_300_K_m_K_per_kW": 4.0, "conductivity_at_300_K_with_part_of_the_scattering_W_per_m_K": {"the change of mass alone": 11.8, "the change of the bonds alone": 11.8}, "other_conductivities_W_per_m_K": {"at 200 K": {"pure": 21.1, "with_defects": 19.4}, "at 400 K": {"pure": 8.93, "with_defects": 8.64}, "at 600 K": {"pure": 5.99, "with_defects": 5.87}, "with boundaries that limit free paths to 20 nm, at 300 K": {"pure": 3.85, "with_defects": 3.66}, "with boundaries that limit free paths to 100 nm, at 300 K": {"pure": 6.29, "with_defects": 5.95}, "with boundaries that limit free paths to 1000 nm, at 300 K": {"pure": 9.77, "with_defects": 9.26}}, "below_which_half_of_the_heat_is_carried_by_relaxation_times_at_300_K": {"frequency_THz": {"pure": 1.6}, "free_path_nm": {"pure": 130}}, "mean_scattering_rates_of_phonons_at_300_K_per_ns": {"0.5 THz": {"by_the_defects": 0.012, "by_their_mass_alone": 0.0089, "by_their_bonds_alone": 0.0038, "in_the_pure_crystal": 4.2}, "1 THz": {"by_the_defects": 0.18, "by_their_mass_alone": 0.13, "by_their_bonds_alone": 0.063, "in_the_pure_crystal": 14}, "1.5 THz": {"by_the_defects": 0.83, "by_their_mass_alone": 0.63, "by_their_bonds_alone": 0.36, "in_the_pure_crystal": 32}, "2 THz": {"by_the_defects": 2.5, "by_their_mass_alone": 1.9, "by_their_bonds_alone": 1.4, "in_the_pure_crystal": 55}, "3 THz": {"by_the_defects": 13, "by_their_mass_alone": 9.1, "by_their_bonds_alone": 16, "in_the_pure_crystal": 120}, "4 THz": {"by_the_defects": 44, "by_their_mass_alone": 32, "by_their_bonds_alone": 44, "in_the_pure_crystal": 210}}}, "lowest_resonance": {"frequency_THz": 4.0}, "the_guest's_neighbours": [{"to": "2 O", "distance_Å": 2.1, "stretching_constant_eV_per_Å2": 1.7}, {"to": "4 O", "distance_Å": 2.2, "stretching_constant_eV_per_Å2": 0.0}], "In's_neighbours_in_the_pure_crystal": [{"to": "2 O", "distance_Å": 2.13, "stretching_constant_eV_per_Å2": 5.9}, {"to": "2 O", "distance_Å": 2.21, "stretching_constant_eV_per_Å2": 3.4}, {"to": "2 O", "distance_Å": 2.22, "stretching_constant_eV_per_Å2": 3.3}], "principal_stiffnesses_against_moving_that_atom_alone_eV_per_Å2": {"Mg": [6.2, 7.9, 8.5], "In in the pure crystal": [12.9, 16.7, 19.6]}}, "PBEsol": {"mean_conductivity_at_300_K_without_free_carriers_W_per_m_K": {"pure": 12.2, "1e17 per cm³": 12.2, "1e18 per cm³": 12.2, "1e19 per cm³": 12.1, "1e20 per cm³": 11.6, "1e21 per cm³": 8.9}, "defects_per_cm3_that_lower_it_by": {"a tenth": 2.2e+20, "half": "over 1e21"}, "with_1e20_defects_per_cm3": {"fall_at_300_K_percent": 5.1, "added_thermal_resistivity_at_300_K_m_K_per_kW": 4.4, "conductivity_at_300_K_with_part_of_the_scattering_W_per_m_K": {"the change of mass alone": 11.7, "the change of the bonds alone": 11.8}, "other_conductivities_W_per_m_K": {"at 200 K": {"pure": 21.1, "with_defects": 19.3}, "at 400 K": {"pure": 8.81, "with_defects": 8.49}, "at 600 K": {"pure": 5.85, "with_defects": 5.72}, "with boundaries that limit free paths to 20 nm, at 300 K": {"pure": 3.67, "with_defects": 3.47}, "with boundaries that limit free paths to 100 nm, at 300 K": {"pure": 6.1, "with_defects": 5.73}, "with boundaries that limit free paths to 1000 nm, at 300 K": {"pure": 9.62, "with_defects": 9.07}}, "below_which_half_of_the_heat_is_carried_by_relaxation_times_at_300_K": {"frequency_THz": {"pure": 1.5}, "free_path_nm": {"pure": 130}}, "mean_scattering_rates_of_phonons_at_300_K_per_ns": {"0.5 THz": {"by_the_defects": 0.013, "by_their_mass_alone": 0.01, "by_their_bonds_alone": 0.0033, "in_the_pure_crystal": 4.2}, "1 THz": {"by_the_defects": 0.19, "by_their_mass_alone": 0.15, "by_their_bonds_alone": 0.057, "in_the_pure_crystal": 14}, "1.5 THz": {"by_the_defects": 0.9, "by_their_mass_alone": 0.73, "by_their_bonds_alone": 0.33, "in_the_pure_crystal": 31}, "2 THz": {"by_the_defects": 2.8, "by_their_mass_alone": 2.1, "by_their_bonds_alone": 1.2, "in_the_pure_crystal": 56}, "3 THz": {"by_the_defects": 14, "by_their_mass_alone": 9.6, "by_their_bonds_alone": 12, "in_the_pure_crystal": 120}, "4 THz": {"by_the_defects": 43, "by_their_mass_alone": 32, "by_their_bonds_alone": 37, "in_the_pure_crystal": 190}}}, "lowest_resonance": {"frequency_THz": 4.6}, "the_guest's_neighbours": [{"to": "2 O", "distance_Å": 2.09, "stretching_constant_eV_per_Å2": 2.0}, {"to": "2 O", "distance_Å": 2.18, "stretching_constant_eV_per_Å2": 0.4}, {"to": "2 O", "distance_Å": 2.2, "stretching_constant_eV_per_Å2": 0.3}], "In's_neighbours_in_the_pure_crystal": [{"to": "2 O", "distance_Å": 2.14, "stretching_constant_eV_per_Å2": 5.8}, {"to": "2 O", "distance_Å": 2.21, "stretching_constant_eV_per_Å2": 3.5}, {"to": "2 O", "distance_Å": 2.23, "stretching_constant_eV_per_Å2": 3.3}], "principal_stiffnesses_against_moving_that_atom_alone_eV_per_Å2": {"Mg": [6.2, 7.8, 8.4], "In in the pure crystal": [12.3, 15.7, 18.3]}}}, "agreement": "At 300 K, 1e20 of these defects per cm³ lower the mean conductivity by 5.3% in r²SCAN, 4.7% in HSE06 and 5.1% in PBEsol. So the methods agree closely on the added resistivity, whose largest value is 1.10 times the smallest. Beside that of the In that it replaces, the guest's mean stiffness is 52% lower in r²SCAN, 54% lower in HSE06 and 52% lower in PBEsol. In every method the changes of mass and of the bonds scatter about equally. The lowest resonance is at 4.8 THz in r²SCAN, 4.0 THz in HSE06 and 4.6 THz in PBEsol.", "structure": {"host": {"cell_in_Å": {"r²SCAN": {"a": 10.176}, "HSE06": {"a": 10.151}, "PBEsol": {"a": 10.17}}, "sites_in_r²SCAN": [["In", "8a", 0.0, 0.0, 0.0], ["In", "24d", 0.2838, 0.0, 0.25], ["O", "48e", 0.0954, 0.1402, 0.6321]], "starting_structure": "a measured one from the Crystallography Open Database"}, "the_guest's_place_in_r²SCAN_as_fractions_of_the_cell": [0.283, 0.0, 0.25], "nearby_atoms_in_r²SCAN_in_Å_from_the_guest_with_x_along_a_and_y_in_the_plane_of_a_and_b": [["Mg", 0.0, 0.0, 0.0], ["O", -1.51, 0.95, 1.09], ["O", -1.51, -0.95, -1.09], ["O", 0.76, 1.34, -1.55], ["O", 0.76, -1.34, 1.55], ["O", 1.24, -1.4, -1.19], ["O", 1.23, 1.4, 1.19], ["In", -0.32, 2.16, 2.5], ["In", -0.32, -2.17, -2.5], ["In", 2.18, 0.01, -2.51], ["In", 2.18, -0.01, 2.51], ["In", 2.18, 2.51, -0.33], ["In", 2.18, -2.52, 0.33]]}, "notes": {"on all the methods": ["These values are for this defect alone, spread at random, with no clusters or precipitates. The higher concentrations may be far more than the crystal can dissolve.", "A charged defect comes with free carriers or with other defects that balance its charge, and their own scattering is left out, as is any heat that carriers conduct. For a shallow dopant, the free carriers can scatter more than the dopant does.", "The charge's pull on the ions is included only within the supercell. In 16 tests in r²SCAN, carrying it on to 11 Å by Coulomb's law typically raised the added resistivity by about 10% (from −4 to +21%), so it's probably a little low here, unless other charges screen that pull. The rates at the lowest frequencies typically rose by half, and at most nearly threefold, while some others fell. In 56 more tests it moved the lowest resonance by over 10% in about a tenth, and at most by a factor of two.", "Spin–orbit coupling is left out.", "In r²SCAN, the added resistivity at 1e20 per cm³ changes by 2.9% without the finest mesh of wavevectors, by relaxation times, and by 8.4% if the second neighbours' own force constants come from the strain alone.", "The pure crystal's own force constants and scattering rates were calculated once beforehand, in 3,267 core-hours, which the runs below leave out.", "VASP prints its BRMIX warning once in a charged cell's first, rough run, since that starts from neutral atoms' density. That one is harmless."]}, "run_times": ["r²SCAN relaxation in VASP (80 atoms): 720 s on 16 vCPUs (AMD EPYC).", "r²SCAN force constants in VASP, 3 runs (80 atoms): 686 to 2,305 s each on 16 vCPUs (AMD EPYC, Intel Xeon).", "the change in the force constants, and the supercell's stability, 4 runs: 2 to 3 s each on 4 vCPUs (AMD EPYC, Intel Xeon).", "r²SCAN relaxation in VASP (160 atoms): 1,621 s on 32 vCPUs (Intel Xeon).", "r²SCAN force constants in VASP, 4 runs (160 atoms): 2,751 to 3,348 s each on 32 vCPUs (AMD EPYC, Intel Xeon).", "the T-matrix, and the Boltzmann equation in phono3py, 3 runs: 297 to 320 s each on 16 vCPUs (AMD EPYC, Intel Xeon).", "the scattering's phase shifts, for any resonances, 3 runs: 90 to 101 s each on 16 vCPUs (AMD EPYC, Intel Xeon).", "HSE06 relaxation in VASP (80 atoms): 866 s on 32 vCPUs (AMD EPYC).", "HSE06 force constants in VASP, 4 runs (80 atoms): 1,412 to 2,124 s each on 32 vCPUs (AMD EPYC).", "PBEsol relaxation in VASP (80 atoms): 159 s on 16 vCPUs (AMD EPYC).", "PBEsol force constants in VASP (80 atoms): 1,392 s on 16 vCPUs (AMD EPYC)."]}